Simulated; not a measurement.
{"formula": "CrMnIr6", "space_group": "P4/mmm", "property": "orbital make-up of the electronic states", "method": {"name": "r²SCAN, with Löwdin's projections of the states", "program": "our DFT code", "known_error": "In our tests on 61 crystals, our DFT code and VASP agreed within 0.05 eV on a centre and 1 point on a share nine times in ten, but another choice of orbitals often changes a share by 10 to 60% of itself, and typically moves a centre by 0.1 eV, or by 0.3 for an early metal's d and 0.7 for a metal's p."}, "notes": ["Our DFT code projects the states on free atoms' orbitals, made orthogonal by Löwdin's method, and our own script averages over energy, so counts and shares are approximate.", "A shell's centre is the mean energy of the middle 80% of its filled states, over all its element's atoms, and its marks are the means around their 10% and 90% points. Its count includes its share of the bonds, so a formally empty shell has one too.", "Energies are from the Fermi level, and states are counted down to −12 eV, or −17 for Cr 3d. A shell may have gaps between its marks, so its centre is a mean and needn't be a level. Weight in a distant band can pull a mark far out, and the centre too.", "Densities of states are of both spins, and are converged to about 5%, except beside narrow peaks and in dips. Those at the Fermi level are averaged over about 0.1 eV, so beside a steep edge they take in its tail.", "The rest of the states lies in shells that aren't named, such as most elements' outer s, or in no orbital, as between the atoms. Most metals' empty p shells aren't projected on, so their neighbours' counts and shares take in part of that weight.", "These states are calculated without spin–orbit coupling, which would split Ir 5d.", "The remaining notes are on the crystal's structure and ground state.", "r²SCAN puts the magnetic metals Cr, Fe and Co too low in energy beside many of their compounds, so one that has been made can seem unstable, most of all where that element is among its competing phases.", "r²SCAN can give a metal moments that are too large, or that the real one lacks, and can choose the wrong order."], "values": {"filled_shells": {"Cr 3d": {"electrons_per_atom": 5.0, "centre_eV": -2.55, "lower_mark_eV": -5.8, "upper_mark_eV": -0.7}, "Mn 3d": {"electrons_per_atom": 5.6, "centre_eV": -3.04, "lower_mark_eV": -5.6, "upper_mark_eV": -0.9}, "Ir 5d": {"electrons_per_atom": 7.9, "centre_eV": -3.69, "lower_mark_eV": -6.4, "upper_mark_eV": -0.9}}, "states_at_the_fermi_level_per_eV_per_atom": 0.75, "mean_states_per_eV_per_atom_in_ranges_from_the_fermi_level": {"−1.5 to 0 eV": 1.0, "−0.3 to 0 eV": 0.76, "0 to 0.3 eV": 0.71, "0 to 1.5 eV": 0.78}, "shares_at_the_fermi_level_percent": {"Ir 5d": 75, "Mn 3d": 9, "Cr 3d": 9, "the rest": 7}, "states_at_the_fermi_level_per_eV_per_atom_of_its_element": {"Cr 3d": 0.52, "Mn 3d": 0.56, "Ir 5d": 0.76}}, "structure": {"cell": {"a": 5.388, "c": 3.808}, "sites": [["Cr", "1a", 0, 0, 0], ["Mn", "1c", 0.5, 0.5, 0], ["Ir", "2f", 0, 0.5, 0], ["Ir", "4k", 0.2477, 0.2477, 0.5]], "relaxed_in": "r²SCAN", "starting_structure": "a calculated one from the Alexandria database"}, "ground_state": {"method": "r²SCAN", "program": "our DFT code", "energy_above_hull_meV_per_atom": 5, "magnetic_order": "ferromagnetic"}, "notes_on_the_results": {"notes": ["Within 1.5 eV of the Fermi level the density of states, per eV and atom and averaged over about 0.1 eV, is highest (1.35) at −1.40 eV. Within 1.5 eV of the Fermi level it is lowest (0.64) at +0.30 eV."]}, "run_times": {"this_property": ["Our DFT code, r²SCAN single point with density of states (8 atoms, 441 k-points, 2,448-point k-mesh for the density of states, spin-polarised): 35 s on 16 vCPUs (AMD EPYC)."]}}